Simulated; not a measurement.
{"series": "The I1 stacking fault on (0 0 0 1) in wurtzite CdS, by biaxial strain", "what_changes": "the biaxial strain", "about": "These values are gathered from the members' own records, and the series may have further members that aren't given here. A pair of members is compared in the methods that have both. The methods disagree on it if two put it in opposite orders, each by more than any stated margin, and it's otherwise too close to tell if one is within that margin. Signs are counted likewise. A percentage is null where the mean size is within the margin. Agreement between methods doesn't show that they're right.", "quantities": [{"quantity": "the fault's energy, in mJ/m²", "methods_and_checks": [{"for": ["−2% of biaxial strain", "+2% of biaxial strain"], "about": "r²SCAN relaxed a member in the DFT code, with plane waves and PAW, and any other functional is a single point on that structure, scaled to its own volume but for HSE06 and TASK. The strain lies in the fault's plane, and the crystal is free along the normal. Against measured intrinsic, I2 and single Shockley faults in 20 semiconductors, the median error was 10% (6 mJ/m²) in r²SCAN, 11% in HSE06, 18% in PBEsol and 29% in LDA. r²SCAN missed by a factor of 1.7 to 4.6 in ZnO, where it was low, and in GaN, InN, BeO, ZnS and ZnSe, where it was high. Other stackings' energies weren't checked. The effect of strain or of carriers hasn't been checked against measurements."}, {"for": ["none"], "about": "r²SCAN relaxed a member in the DFT code, with plane waves and PAW, and any other functional is a single point on that structure, scaled to its own volume but for HSE06 and TASK. Against measured intrinsic, I2 and single Shockley faults in 20 semiconductors, the median error was 10% (6 mJ/m²) in r²SCAN, 11% in HSE06, 18% in PBEsol and 29% in LDA. r²SCAN missed by a factor of 1.7 to 4.6 in ZnO, where it was low, and in GaN, InN, BeO, ZnS and ZnSe, where it was high. Other stackings' energies weren't checked."}], "members": [{"member": "−2% of biaxial strain", "r2SCAN": 4.3, "HSE06": 4.0, "PBEsol": 2.4, "LDA": 1.6}, {"member": "none", "r2SCAN": 6.0, "HSE06": 5.9, "PBEsol": 3.6, "LDA": 2.2}, {"member": "+2% of biaxial strain", "r2SCAN": 9.3, "HSE06": 9.0, "PBEsol": 6.3, "LDA": 4.3}], "agreement": {"margin": 2.0, "all methods": {"on_each_member's_sign": {"agree": 2, "disagree": 0, "too_close_to_tell": 1}, "on_each_pair's_order": {"agree": 2, "disagree": 0, "too_close_to_tell": 1}}, "HSE06 against r2SCAN": {"on_each_member's_sign": {"agree": 3, "disagree": 0}, "on_each_pair's_order": {"agree": 2, "disagree": 0, "too_close_to_tell": 1}, "mean_difference": -0.233, "mean_absolute_difference_as_percent_of_the_mean_size": 3.6, "mean_absolute_difference_in_changes_between_members_as_percent_of_their_mean_size": 4.0}, "PBEsol against r2SCAN": {"on_each_member's_sign": {"agree": 3, "disagree": 0}, "on_each_pair's_order": {"agree": 2, "disagree": 0, "too_close_to_tell": 1}, "mean_difference": -2.43, "mean_absolute_difference_as_percent_of_the_mean_size": 37.2, "mean_absolute_difference_in_changes_between_members_as_percent_of_their_mean_size": 22.0}, "LDA against r2SCAN": {"on_each_member's_sign": {"agree": 2, "disagree": 0, "too_close_to_tell": 1}, "on_each_pair's_order": {"agree": 2, "disagree": 0, "too_close_to_tell": 1}, "mean_difference": -3.83, "mean_absolute_difference_as_percent_of_the_mean_size": 58.7, "mean_absolute_difference_in_changes_between_members_as_percent_of_their_mean_size": 46.0}}}, {"quantity": "the narrowing of the gap in the repeated cell, in eV", "methods_and_checks": [{"for": ["−2% of biaxial strain", "+2% of biaxial strain"], "about": "Repeating the fault confines an edge that it doesn't bind, which lessens a narrowing or makes it negative. A lone fault has no such part. r²SCAN relaxed a member in the DFT code, with plane waves and PAW, and any other functional is a single point on that structure, scaled to its own volume but for HSE06 and TASK. Against 12 measured falls of an exciton's energy at stacking faults, HSE06's narrowing had a median error of 23% (0.03 eV). It was within 15% for six of seven faults in 4H-SiC and 78% too large for the (4,1) fault, and 31 to 52% too small in GaN, ZnO and GaAs. Other boundaries' levels weren't checked. Cells half as long again moved five narrowings by 0.02 eV (14%) on average, and more than doubled 3C-SiC's, which is polar. The effect of strain or of carriers hasn't been checked against measurements."}, {"for": ["none"], "about": "Repeating the fault confines an edge that it doesn't bind, which lessens a narrowing or makes it negative. A lone fault has no such part. r²SCAN relaxed a member in the DFT code, with plane waves and PAW, and any other functional is a single point on that structure, scaled to its own volume but for HSE06 and TASK. Against 12 measured falls of an exciton's energy at stacking faults, HSE06's narrowing had a median error of 23% (0.03 eV). It was within 15% for six of seven faults in 4H-SiC and 78% too large for the (4,1) fault, and 31 to 52% too small in GaN, ZnO and GaAs. Other boundaries' levels weren't checked. Cells half as long again moved five narrowings by 0.02 eV (14%) on average, and more than doubled 3C-SiC's, which is polar."}], "members": [{"member": "−2% of biaxial strain", "HSE06": 0.006, "r2SCAN": 0.006, "TASK": 0.008}, {"member": "none", "HSE06": 0.009, "r2SCAN": 0.01, "TASK": 0.013}, {"member": "+2% of biaxial strain", "HSE06": 0.016, "r2SCAN": 0.016, "TASK": 0.021}], "agreement": {"margin": 0.01, "all methods": {"on_each_member's_sign": {"agree": 1, "disagree": 0, "too_close_to_tell": 2}, "on_each_pair's_order": {"agree": 0, "disagree": 0, "too_close_to_tell": 3}}, "r2SCAN against HSE06": {"on_each_member's_sign": {"agree": 1, "disagree": 0, "too_close_to_tell": 2}, "on_each_pair's_order": {"agree": 0, "disagree": 0, "too_close_to_tell": 3}, "mean_difference": 0.000333, "mean_absolute_difference_as_percent_of_the_mean_size": 3.2, "mean_absolute_difference_in_changes_between_members_as_percent_of_their_mean_size": null}, "TASK against HSE06": {"on_each_member's_sign": {"agree": 1, "disagree": 0, "too_close_to_tell": 2}, "on_each_pair's_order": {"agree": 0, "disagree": 0, "too_close_to_tell": 3}, "mean_difference": 0.00367, "mean_absolute_difference_as_percent_of_the_mean_size": 35.5, "mean_absolute_difference_in_changes_between_members_as_percent_of_their_mean_size": null}}}]}